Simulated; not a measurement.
{"formula": "Nb3VRu2", "space_group": "Cmmm", "property": "orbital make-up of the electronic states", "method": {"name": "r²SCAN, with Löwdin's projections of the states", "program": "our DFT code", "known_error": "In our tests on 61 crystals, our DFT code and VASP agreed within 0.05 eV on a centre and 1 point on a share nine times in ten, but another choice of orbitals often changes a share by 10 to 60% of itself, and typically moves a centre by 0.1 eV, or by 0.3 for an early metal's d and 0.7 for a metal's p."}, "notes": ["Our DFT code projects the states on free atoms' orbitals, made orthogonal by Löwdin's method, and our own script averages over energy, so counts and shares are approximate.", "A shell's centre is the mean energy of the middle 80% of its filled states, over all its element's atoms, and its marks are the means around their 10% and 90% points. Its count includes its share of the bonds, so a formally empty shell has one too.", "Energies are from the Fermi level, and states are counted down to −12 eV, or −17 for Nb 4d and V 3d. A shell may have gaps between its marks, so its centre is a mean and needn't be a level. Weight in a distant band can pull a mark far out, and the centre too.", "Densities of states are of both spins, and are converged to about 5%, except beside narrow peaks and in dips. Those at the Fermi level are averaged over about 0.1 eV, so beside a steep edge they take in its tail.", "The rest of the states lies in shells that aren't named, such as most elements' outer s, or in no orbital, as between the atoms. Most metals' empty p shells aren't projected on, so their neighbours' counts and shares take in part of that weight."], "values": {"filled_shells": {"Nb 4d": {"electrons_per_atom": 4.1, "centre_eV": -2.82, "lower_mark_eV": -4.8, "upper_mark_eV": -0.8}, "V 3d": {"electrons_per_atom": 4.0, "centre_eV": -1.46, "lower_mark_eV": -3.5, "upper_mark_eV": -0.4}, "Ru 4d": {"electrons_per_atom": 7.2, "centre_eV": -3.34, "lower_mark_eV": -4.8, "upper_mark_eV": -1.6}}, "states_at_the_fermi_level_per_eV_per_atom": 0.43, "mean_states_per_eV_per_atom_in_ranges_from_the_fermi_level": {"−1.5 to 0 eV": 0.81, "−0.3 to 0 eV": 0.49, "0 to 0.3 eV": 0.51, "0 to 1.5 eV": 1.18}, "shares_at_the_fermi_level_percent": {"Nb 4d": 39, "V 3d": 25, "Ru 4d": 23, "the rest": 13}, "states_at_the_fermi_level_per_eV_per_atom_of_its_element": {"Nb 4d": 0.34, "V 3d": 0.65, "Ru 4d": 0.3}}, "structure": {"cell": {"a": 4.463, "b": 13.418, "c": 3.136}, "sites": [["Nb", "2a", 0, 0, 0], ["Nb", "4i", 0, 0.3373, 0], ["V", "2c", 0.5, 0, 0.5], ["Ru", "4j", 0, 0.1684, 0.5]], "relaxed_in": "r²SCAN", "starting_structure": "a calculated one from the Alexandria database"}, "ground_state": {"method": "r²SCAN", "program": "our DFT code", "energy_above_hull_meV_per_atom": 16, "magnetic_order": "none"}, "notes_on_the_results": {"notes": ["Within 1.5 eV of the Fermi level the density of states, per eV and atom and averaged over about 0.1 eV, is highest (1.55) at +1.40 eV. Within 1.5 eV of the Fermi level it is lowest (0.43) at the Fermi level."]}, "run_times": {"this_property": ["Our DFT code, r²SCAN single point with density of states (6 atoms, 891 k-points, 5,376-point k-mesh for the density of states): 22 s on 16 vCPUs (AMD EPYC)."]}}